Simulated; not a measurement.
{"formula": "Co2Pt3Zn", "space_group": "P4/mmm", "property": "electric field gradients and quadrupole couplings", "method": {"name": "r²SCAN", "program": "dft", "known_error": "These runs use the DFT code's usual PAW data, as the ground state did."}, "notes": ["The gradients are for atoms at rest. Vzz is the tensor's principal value of largest size. A coupling is the size of eQVzz/h, for the isotope's tabulated quadrupole moment Q (Stone, IAEA, INDC(NDS)-0833, 2021). A site's number counts its element's sites in the structure's order.", "Spin–orbit coupling is left out, which can move the gradients at and beside Pt. In our tests it moved some heavy elements' by next to nothing, and Bi's in Bi₂Se₃ by over half.", "The gradients are those of the magnetic state, whose order, uneven filling of the orbitals or slight distortion can give a site a gradient or an asymmetry that the structure's symmetry forbids. Where it makes a site's atoms differ, the largest is given. An NQR line leaves out the hyperfine field of that order, which would split it.", "The remaining notes are on the crystal's structure and ground state.", "r²SCAN puts the magnetic metals Cr, Fe and Co too low in energy beside many of their compounds, so one that has been made can seem unstable, most of all where that element is among its competing phases.", "r²SCAN can give a metal moments that are too large, or that the real one lacks, and can choose the wrong order."], "caution": "Some of these results are doubtful; see the notes after them.", "values": {"sites": {"Co": {"Vzz_1e21_V_per_m2": -6.53, "asymmetry": 0.0, "isotope": "59Co", "quadrupole_coupling_size_MHz": 66.3, "highest_NQR_line_MHz": 14.2}, "Pt1": {"Vzz_1e21_V_per_m2": 6.34, "asymmetry": 0.0, "Vzz_axis": "along c"}, "Pt2": {"Vzz_1e21_V_per_m2": 17.5, "asymmetry": 0.0, "Vzz_axis": "along c"}, "Zn": {"Vzz_1e21_V_per_m2": -2.42, "asymmetry": 0.0, "isotope": "67Zn", "quadrupole_coupling_size_MHz": 7.14, "highest_NQR_line_MHz": 2.14}}}, "structure": {"cell": {"a": 2.732, "c": 10.969}, "sites": [["Co", "2g", 0, 0, 0.167], ["Pt", "1c", 0.5, 0.5, 0], ["Pt", "2h", 0.5, 0.5, 0.3312], ["Zn", "1b", 0, 0, 0.5]], "relaxed_in": "r²SCAN", "starting_structure": "a calculated one from the Alexandria database"}, "ground_state": {"method": "r²SCAN", "program": "dft", "energy_above_hull_meV_per_atom": 19, "magnetic_order": "ferromagnetic"}, "notes_on_the_results": {"notes": ["By Löwdin's projections in the DFT code, Pt1's d orbitals hold 9.04 electrons, and dxy + dx²−y² − (dxz + dyz)/2 − dz² is −0.05, with z along the axis of Vzz; Pt2's d orbitals hold 9.16 electrons, and dxy + dx²−y² − (dxz + dyz)/2 − dz² is −0.08, with z along the axis of Vzz. These counts move charge from anions to cations, so they compare only between sites with like neighbours, and to about 0.03 electron. A positive imbalance makes Vzz more positive, but uneven p orbitals, which aren't counted, often outweigh it.", "The gradient at Pt1 and Pt2 is what is left of large parts that cancel.", "At Co and Zn, a coarser mesh of k-points may change the gradient by up to a quarter, or by 0.04 × 10²¹ V/m² where it is small.", "We haven't compared a gradient at Pt1 and Pt2 with measurement, so the known error doesn't cover it."]}, "run_times": {"this_property": ["r²SCAN single point with electric field gradients (6 atoms, 4,840 k-points, spin-polarised): 2.4 min on 4 vCPUs (Intel Xeon).", "r²SCAN single point with electric field gradients on a coarser k-mesh as a check (6 atoms, 2,312 k-points, spin-polarised): 1.7 min on 4 vCPUs (Intel Xeon).", "r²SCAN single point (6 atoms, 1,296 k-points, spin-polarised): 60 s on 4 vCPUs (AMD EPYC).", "Together these used 20 vCPU-minutes."]}}